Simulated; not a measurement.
{"formula": "YMg9Ag3", "space_group": "C2/m", "property": "Bader charges", "method": {"name": "r²SCAN, with Bader's analysis of the density", "program": "our DFT code", "known_error": "In our tests on over 100 crystals, our DFT code's and VASP's mean charges of an element differed by 0.01 e in the median, and by about 0.3 e at most, in perchlorates, where our DFT code's match a calculation with all the electrons."}, "notes": ["Sites are numbered by element in the order of the structure's list, and are given only where an element's atoms differ by 0.05 e or more.", "A Bader charge is not an oxidation state: in a salt it's usually smaller, and in an alloy it also counts how the atoms share the space.", "Our own script averages the atoms' charges, and gives any maximum of the density on a bond between two like atoms of a non-metal or metalloid to those atoms.", "Electrons between the atoms, as in an electride, count as an atom's unless the density has a maximum there."], "values": {"mean_charges_e": {"Y": 1.38, "Mg": 1.04, "Ag": -3.58}, "charges_of_unlike_sites_e": {"Mg1": 1.02, "Mg2": 1.11, "Mg3": 0.98, "Ag1": -5.35, "Ag2": -2.69}, "mean_basin_volumes_Å3": {"Y": 21.6, "Mg": 11.7, "Ag": 49.6}}, "structure": {"cell": {"a": 5.628, "b": 14.052, "c": 7.468, "beta": 110.91}, "sites": [["Y", "2a", 0, 0, 0], ["Mg", "2c", 0, 0, 0.5], ["Mg", "8j", 0.0975, 0.3919, 0.2097], ["Mg", "8j", 0.1701, 0.176, 0.3387], ["Ag", "2d", 0, 0.5, 0.5], ["Ag", "4e", 0.25, 0.25, 0]], "relaxed_in": "r²SCAN", "starting_structure": "a calculated one from the Alexandria database"}, "ground_state": {"method": "r²SCAN", "program": "our DFT code", "energy_above_hull_meV_per_atom": 11, "magnetic_order": "none"}, "run_times": {"this_property": ["Our DFT code, r²SCAN single point with Bader charges (13 atoms, 375 k-points): 26 s on 16 vCPUs (AMD EPYC)."]}}